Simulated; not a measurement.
{"formula": "BaCuSeF", "space_group": "P4/nmm", "property": "point defect", "of": {"defect": "Se vacancy"}, "method": {"name": "DD-RSH-CAM supercell at one k-point, with the atoms held where r²SCAN left them after a search in PBEsol, and corrected for its size", "program": "VASP 6.6.1, with our DFT code for the band gap and the permittivities, and pydefect 0.10.1 for the correction", "known_error": "Seven anion vacancies' levels were 0.2 eV from measured ones on average."}, "notes": ["Charges from +2 to −2 were calculated, in a supercell of 64 atoms whose images lie 11.9 Å apart. There, at one mean-value k-point, away from Γ, VASP relaxed twelve defect structures with PBEsol, and then, with r²SCAN, the best at each charge that the defect held. A relaxation stops, often at its first step in the second functional, once it is predicted to gain under 4 meV more in the first or 8 meV in the second, and that gain is counted. One that runs out of steps may have up to 50 meV left. The size correction (after Kumagai and Oba) uses a static permittivity of 12.3 to 13.3 by axis.", "The remaining notes are on the crystal's structure and ground state.", "r²SCAN puts Cu's and Ag's filled d levels too high, so such a compound's gap is typically 0.6 to 1.1 eV too narrow, and can close."], "caution": "Some of these results are doubtful; see the notes after them.", "structure": {"origin_choice": 2, "cell": {"a": 4.221, "c": 9.17}, "sites": [["Ba", "2c", 0.25, 0.25, 0.3288], ["Cu", "2a", 0.75, 0.25, 0], ["Se", "2c", 0.25, 0.25, 0.8483], ["F", "2b", 0.75, 0.25, 0.5]], "relaxed_in": "r²SCAN", "starting_structure": "a calculated one from the Materials Project"}, "values": {"host_band_gap_eV": 3.42, "stable_charges": [2, 0, -1, -2], "transition_levels": [{"charges": "+2/0", "above_valence_band_eV": 1.27, "below_conduction_band_eV": 2.14}, {"charges": "0/-1", "above_valence_band_eV": 2.81, "below_conduction_band_eV": 0.61}, {"charges": "-1/-2", "above_valence_band_eV": 3.18, "below_conduction_band_eV": 0.23}]}, "ground_state": {"method": "r²SCAN", "program": "our DFT code", "energy_above_hull_meV_per_atom": 0, "magnetic_order": "none"}, "notes_on_the_results": {"notes": ["VASP then ran DD-RSH-CAM on five of the defect's structures and on the perfect cell, with the atoms held. Those are the states that were stable in r²SCAN or might become so, and the hybrid hasn't tested any other charge. The valence-band top is the perfect cell's highest level, moved by r²SCAN's step from its k-point to the true top, and the gap of 3.4 eV is DD-RSH-CAM's by our DFT code. DD-RSH-CAM's share of exact exchange falls from 100% at short range to 18% at long range, which is the inverse of the crystal's electronic permittivity, and is half way between at 0.4 Å. In our tests DD-RSH-CAM gives Cu₂O its measured gap, but makes those of CuCl, CuBr and CuI 0.5 to 0.8 eV too wide.", "As the Fermi level rises through the gap, the defect's charge goes from +2 to 0, then −1, then −2. (+2/0) lies 1.27 eV above the valence-band top and 2.14 eV below the conduction-band bottom. It takes more than one electron at once (negative U), and there the charge +1 lies 0.11 eV higher. (0/−1) lies 2.81 eV above the valence-band top and 0.61 eV below the conduction-band bottom. (−1/−2) lies 3.18 eV above the valence-band top and 0.23 eV below the conduction-band bottom.", "Counting from the valence-band top, the study from r²SCAN's energies, in HSE06's gap of 2.5 eV, has (+2/0) at 0.57 eV; (0/−1) at 1.94 eV; (−1/−2) at 2.15 eV. That puts (+2/0) 1.98 eV, (0/−1) 0.61 eV and (−1/−2) 0.40 eV below HSE06's conduction-band bottom.", "At a charge of +2, its 4 nearest Cu (at first 2.53 Å away) move about 0.6 Å outwards. At a charge of 0, its 4 nearest Cu (at first 2.53 Å away) move about 0.4 Å inwards. At a charge of −1, with one unpaired electron and 65% of the atoms' spin on four Cu and one Ba, one Cu atom nearby moves 2.3 Å, into the empty site, and then has 3 Cu at 2.40 Å. At a charge of −2, one Cu atom nearby moves 2.3 Å, into the empty site, and then has 3 Cu at 2.30 to 2.42 Å and 1 Ba at 3.31 Å.", "That near the conduction-band bottom, and at so high a charge, (−1/−2) may not lie in the gap at all, given the error of the correction for the cell's size.", "At a charge of −1 and −2 it has in effect become Cu on Se's site beside a vacancy of Cu. No barrier to that change was calculated, so a plain vacancy may persist, with other levels. Only the nearest neighbours are listed, so longer bonds may be left out."]}, "run_times": {"this_property": ["Our DFT code, r²SCAN DFPT permittivity and Born charges with their ground state (8 atoms, 100 k-points, further k-points of its own for the field's response): 78 s on 4 vCPUs (AMD EPYC).", "Our DFT code, RPA@r²SCAN dielectric matrix at one q-point with its ground state (8 atoms, 4 k-points, 682 empty bands, 150 eV screening cutoff): 12 s on 16 vCPUs (AMD EPYC).", "Our DFT code, DD-RSH-CAM single point (8 atoms, 64 k-points): 38 s on 16 vCPUs (AMD EPYC).", "Our DFT code, r²SCAN single point (8 atoms, 64 k-points): 8 s on 4 vCPUs (AMD EPYC).", "Our DFT code, HSE06 single point (8 atoms, 64 k-points): 27 s on 16 vCPUs (AMD EPYC).", "Our DFT code, r²SCAN single point with band energies (8 atoms, 128 k-points, bands at 4 k-points): 11 s on 4 vCPUs (AMD EPYC).", "Our DFT code, r²SCAN DFPT Γ-point phonons, permittivity and Born charges with their ground state (8 atoms, 100 k-points, further k-points of its own for the field's response): 45 s on 16 vCPUs (AMD EPYC).", "pydefect, finite-size charge corrections, 17 runs: 2 to 3 s each on 4 vCPUs, summing to 36 s.", "Its runs, timed or not, include those on the perfect crystal, and the semilocal search for the defect's structures."]}}